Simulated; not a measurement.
{"step": "RhCp(CO)2* → Rh(CO)2* + (Cp)*", "covered_by": "(Cp)*, 3 in the cell, or 1.7 a nm²", "abbreviations": {"Cp": "cyclopentadienyl, C5H5"}, "face": "Rh(211)", "about": "Part of a network of reactions for the thermal atomic layer deposition of Rh on itself. The slab was cut from the crystal at rev-vdW-DF2's lattice (a = 3.811 Å), and is 8.4 Å thick, with its lowest 50% of atoms held. It has (111) terraces three atoms wide, between (100) steps. In rev-vdW-DF2's tests of this slab with Cl, CO and an adatom, a finer k-mesh than the energies' moved an energy of adsorption by up to 0.02 eV (1.3%), a wider cell (where the site was the same) by 0.006 eV (0.4%), and more held layers by 0.03 eV (1.7%), where the percentages are of those energies' mean size. The clean slab has no moment in rev-vdW-DF2, but r²SCAN+rVV10 has a magnetic state that is 2 meV an atom lower, which isn't used.", "method": "Plane-wave PAW DFT in our DFT code. rev-vdW-DF2 made the structures and vibrations, from starts that learned potentials proposed, and r²SCAN+rVV10, optB88-vdW and RPBE are single points on those structures. optB88-vdW is close kin to rev-vdW-DF2, so their agreement shows little. RPBE has no dispersion, so it binds large fragments too weakly, to the slab and to each other. A star marks what is adsorbed. Energies are electronic, with no zero-point energy unless they say so. PET-MAD ran with D3 dispersion. The slab is Rh120, with its lowest 60 atoms held, in a cell of 1.78 nm² by 25 Å, with a dipole correction. Its k-mesh is 2×2 shifted for structures and 2×2 shifted for energies, which are extrapolated from a Gaussian smearing of 0.2 eV. Each energy had a search for lower electronic states. rev-vdW-DF2's also tested for a magnet, and the other methods have spin only where it found one. In a bond or a structure the slab's atoms are marked (s) and the layer's (l), and z is from the slab's highest atom under the layer alone. Atoms count as bonded within 1.22 times the sum of their covalent radii plus 0.1 Å, and hollows of different stacking aren't told apart. Wavenumbers are with the slab held still, so by the reduced mass the stretch of a bond to one of its atoms is too low, by up to about half where that atom is much the lighter. The layer is held still too, so the stretch of a heavy atom's bond to one of its light atoms can be several times too low. The layer's copies are spectators, and whatever the equation names is added to them. Every structure has that same count, which stay whole on the slab but are arranged anew, and its energy is taken against the layer alone, as its own search arranged it, which needn't be the lowest way. What is added can squeeze the spectators into the rest of a small cell, which can cost more than on a wide face at this coverage. Only a metal atom that is added, bare or in a complex, may bond to spectators, and not if one of its ligands is their like. Any other bond to one counts as another species, and so as another step. Whether such a layer would form, or last at a process's temperature, isn't tested here. Each reactant and product is at its lowest found, in a cell of its own with the whole layer. But RhCp(CO)2* was sought by landing the free molecule, so a lower form may lie behind a barrier. A path may pass through such a form, and the values still count from the given one.", "the_layer_alone_in_rev-vdW-DF2": {"copies_by_their_bonds": {"C to 1 Rh (×5)": 3}}, "search": "The learned potential PET-MAD began 32 scans, tried tops in 64 further arrangements of the spectators, and refined the lowest. DFT tried 2 of its lowest paths, and a lower one may exist. Moves between sites, of the spectators too, are taken to be faster than the step.", "known_errors": ["Against 15 barriers of small molecules on Ru, Rh, Ir and NiAl, derived from measurements (three are those of functionals that match molecular beams, one of them RPBE), the mean absolute error was 0.41 eV (46% of the mean size) in rev-vdW-DF2, 0.50 (55%) in r²SCAN+rVV10, 0.35 (39%) in optB88-vdW and 0.16 (18%) in RPBE. On average rev-vdW-DF2 put the 7 from the gas 0.56 eV (77%) too low, the 5 splittings on the surface 0.29 eV (31%) too low and the 3 recombinations 0.28 eV (22%) too high. In rev-vdW-DF2, 29 differences between them of over 0.2 eV (0.87 on average) were 58% off, and 86% had the right sign. So rev-vdW-DF2 missed our pass mark (0.2 eV and 25%, with differences under 50% off and 85% right in sign). RPBE met it. Trends between faces are barely tested. No measured case had a halogen, a precursor or a large ligand, or was on Mo or a silicide.", "In all 26 whole reactions that were checked against tabulated enthalpies (of metal halides, carbonyls and RuO₄), all four methods put the way from the gaseous precursor to the film too far uphill, by a mean 1.6 to 1.9 eV a molecule (47% to 57% of the mean size). Their spread doesn't show this error, and how it's shared among the steps is unknown.", "That check is of clean faces. Among spectators only two values were checked, water's binding among O on Ru and CO's barrier to burning among O on Rh (with 0.44 of a layer, against the measured 0.5), and the mean absolute error was 0.18 eV (20% of the mean size) in rev-vdW-DF2, 0.33 (37%) in r²SCAN+rVV10, 0.18 (21%) in optB88-vdW and 0.27 (30%) in RPBE. These are too few for a pass.", "A lower arrangement may exist. A fragment that is no step's reactant has seldom had such a start.", "Of 161 random states and tops on covered faces, a search twice as long from another seed found one lower by over 0.1 eV for 29 (18%), by 1.12 eV at most, and only a higher one for 25. It found one for 1 of the 2 that had none.", "In 14 random cases with no spin in the narrower cells, VASP's r²SCAN+rVV10 gave the saddles' heights over their two ends within 0.008 eV of this program's on average (1.0% of their mean size), and 0.04 eV at worst."], "outcome": "The top is a saddle that was converged on DFT's forces, with a negative curvature along its mode. DFT relaxations from its two sides gave the structures before and after it. Those could stop at 0.05 eV/Å, so either may be a shelf and no true minimum.", "top_above_the_reactants_eV": {"covered": {"rev-vdW-DF2": 0.47, "r²SCAN+rVV10": 0.49, "optB88-vdW": 0.43, "RPBE": 0.37, "range": "0.12 eV, 27% of their mean size (0.06 eV without RPBE)"}, "clean": {"rev-vdW-DF2": 0.31, "r²SCAN+rVV10": 0.36, "optB88-vdW": 0.23, "RPBE": 0.14}}, "top_above_the_free_molecule_eV": {"covered": {"rev-vdW-DF2": -3.69, "r²SCAN+rVV10": -4.3, "optB88-vdW": -3.57, "RPBE": -0.91, "range": "3.39 eV, 109% of their mean size (0.73 eV without RPBE)", "signs": "agree"}, "clean": {"rev-vdW-DF2": -4.49, "r²SCAN+rVV10": -5.01, "optB88-vdW": -4.41, "RPBE": -2.43}}, "rise_of_the_top_from_the_clean_face_eV": {"rev-vdW-DF2": 0.8, "r²SCAN+rVV10": 0.71, "optB88-vdW": 0.84, "RPBE": 1.53, "range": "0.82 eV, 85% of their mean size (0.13 eV without RPBE)", "signs": "agree"}, "entrance": "PET-MAD pressed the molecule through the layer onto the slab and lifted it off in several ways, and DFT relaxed only the highest point of the lowest one or two, with the height of its centre held and springs that keep its bonds from stretching far, which can raise it. A point whose layer then moved by over 0.8 Å is passed over, so the easiest way in may be lower. It lay 4.5 Å from the slab, and at -0.21 eV against the free molecule in rev-vdW-DF2. So no clear barrier over the gas was seen, but the potential may hide one further in.", "rates": {"about": "By transition-state theory, at kT/h over the highest in free energy of the top and the two sides, with no tunnelling, diffusion or count of equivalent paths. Where two fragments meet, a constant is per site, and is to be multiplied by both coverages. The adsorbate's atoms vibrate harmonically on a rigid slab, with imaginary modes and those under 50 cm⁻¹ raised to that, which understates the entropy of what is loosely bound. They leave out the layer's own vibrations and the entropy of its arrangements. The products apart have no energy here, so no rise to them is counted.", "°C": [200, 300, 400], "forward": {"rev-vdW-DF2_zero_point_change_to_the_top_eV": -0.01, "rev-vdW-DF2_prefactor_over_the_top_at_300_°C_per_s": "3.0e+13", "log10_rate_constant_per_s": {"rev-vdW-DF2": [8.4, 9.4, 10.0], "r²SCAN+rVV10": [8.3, 9.3, 9.9], "optB88-vdW": [8.9, 9.8, 10.4], "RPBE": [9.5, 10.3, 10.8], "range": [1.2, 1.0, 0.9], "range_without_RPBE": [0.6, 0.5, 0.5]}}, "from_the_gas": {"about": "Of an ideal gas that is trapped at every collision, and then either leaves or takes this step, on 15 sites a nm². It assumes a free way to where the path begins, which may be a ready hole in the layer, so the real chance may be orders of magnitude lower.", "collisions_per_site_and_s_at_10_Pa": [5400.0, 4900.0, 4500.0], "log10_chance_per_collision_if_the_way_in_is_free": {"rev-vdW-DF2": [0.0, 0.0, 0.0], "r²SCAN+rVV10": [0.0, 0.0, 0.0], "optB88-vdW": [0.0, 0.0, 0.0], "RPBE": [0.0, 0.0, 0.0], "range": [0.0, 0.0, 0.0], "range_without_RPBE": [0.0, 0.0, 0.0]}}}, "in_rev-vdW-DF2": {"apart": {"RhCp(CO)2*": "Rh to 5 Rh; C to 1 Rh (×7)"}, "along_the_path": {"before": {"eV_against_the_top_on_the_structures_mesh": -0.51, "parting_Rh1–C2_Å": 2.42, "bonded": "Rh to 5 Rh; C to 1 Rh (×7)"}, "top": {"eV_against_the_top_on_the_structures_mesh": 0.0, "parting_Rh1–C2_Å": 3.25, "bonded": "Rh to 5 Rh; C to 1 Rh (×6)"}, "after": {"eV_against_the_top_on_the_structures_mesh": -0.17, "parting_Rh1–C2_Å": 3.82, "bonded": "Rh to 5 Rh; C to 1 Rh (×6)"}}, "at_the_top": {"bonds_to_the_slab_Å": {"Rh1–Rh(s)": [2.64, 2.67, 2.69, 2.71, 2.72], "C4–Rh(s)": [2.14], "C6–Rh(s)": [2.36], "C8–Rh(s)": [2.14], "C10–Rh(s)": [2.2], "C12–Rh(s)": [1.97], "C14–Rh(s)": [1.97]}, "own_bonds_Å": {"C2–C4": 1.43, "C4–C6": 1.44, "C6–C8": 1.46, "C2–C10": 1.45, "C8–C10": 1.45, "Rh1–C12": 2.0, "C12–O13": 1.19, "Rh1–C14": 1.99, "C14–O15": 1.19}, "bader_charge_e": -0.62, "bader_charges_e": {"Rh1": 0.19, "C2": -0.07, "C4": -0.09, "C6": -0.08, "C8": -0.09, "C10": -0.09, "C12": 0.77, "O13": -1.11, "C14": 0.79, "O15": -1.11}, "work_function_eV": {"the_layer_alone": 4.18, "with_it": 4.32}, "wavenumbers_cm-1": "78i 33 60 82 98 117 128 157 184 196 207 245 340 353 362 364 380 392 435 560 572 707 724 741 763 766 828 840 947 966 1017 1024 1044 1224 1288 1295 1346 1373 1738 1757 3034 3090 3101 3120 3151", "to_the_nearest_spectators_Å": ["H7–H(l) 1.77", "H11–H(l) 2.12", "O13–H(l) 2.34"], "structure_Å": "Rh1 0.00 0.00 0.79; C2 3.00 0.23 2.02; H3 2.05 -0.28 2.19; C4 4.29 -0.39 2.18; H5 4.45 -1.39 2.57; C6 5.26 0.66 2.05; H7 6.32 0.56 2.28; C8 4.59 1.95 2.02; H9 5.06 2.87 2.35; C10 3.17 1.68 1.98; H11 2.36 2.35 2.24; C12 -1.34 1.21 1.66; O13 -1.29 1.72 2.73; C14 -0.61 -1.74 1.56; O15 -0.32 -2.34 2.54; Rh(s) 0.24 -1.30 -1.52; Rh(s) -0.28 1.38 -1.52; Rh(s) 2.09 0.46 -0.76; Rh(s) -2.43 0.98 0.03; Rh(s) -1.86 -1.79 0.04; Rh(s) 4.55 -0.38 0.05; Rh(s) 3.95 2.22 0.00; H(l) 7.48 -0.45 1.41; H(l) 3.07 4.34 2.50; H(l) -2.14 3.90 2.59"}}, "notes": ["The clean face's top is no saddle."], "doubts": ["Some of these results are doubtful; see the notes after them."], "notes_on_the_results": {"doubts": ["RhCp(CO)2* has a ring that lies on the surface, and holds its Rh by only one carbon, so it's well on the way to splitting.", "RhCp(CO)2* on the clean face is 0.55 eV higher in rev-vdW-DF2 in the lowest pose found with no bond past the usual limit.", "On PET-MAD 20 of 112 starts of RhCp(CO)2* on the clean face broke up, so it may split as it lands. Its state is only the lowest that stayed whole."]}, "run_times": ["a search for a fragment's layers with the learned potential PET-MAD (220 atoms): 8,551 s on 16 vCPUs (AMD EPYC).", "anneals by molecular dynamics, and relaxations with a learned potential, and not DFT (150 atoms): 144 s on one shared H100.", "relaxations with a learned potential, and not DFT (150 atoms): 2 s on one shared H100.", "rev-vdW-DF2 relaxation of a slab in our DFT code, 5 runs (150 atoms): 359 to 2,748 s each on 16 vCPUs (AMD EPYC, Intel Xeon).", "rev-vdW-DF2 single point on a slab in our DFT code, with a search for lower electronic states, 4 runs (150 to 165 atoms): 117 to 557 s each on 16 vCPUs (AMD EPYC, Intel Xeon).", "a search for a fragment's poses with the learned potential PET-MAD (135 atoms): 2,460 s on 16 vCPUs (AMD EPYC).", "a search for a step's saddles with the learned potential PET-MAD, 2 runs (135 to 165 atoms): 1,423 to 5,250 s each on 16 vCPUs (AMD EPYC).", "a search for a fragment's poses among spectators with the learned potential PET-MAD (165 atoms): 2,240 s on 16 vCPUs (Intel Xeon).", "rev-vdW-DF2 search for a saddle and its ends in our DFT code, with the learned potential PET-MAD choosing the steps, 2 runs (165 atoms): 1,705 to 5,785 s each on 16 vCPUs (AMD EPYC, Intel Xeon).", "r²SCAN+rVV10 single point on a slab in our DFT code, with a search for lower electronic states, 2 runs (150 to 165 atoms): 273 to 335 s each on 16 vCPUs (AMD EPYC).", "optB88-vdW single point on a slab in our DFT code, with a search for lower electronic states, 2 runs (150 to 165 atoms): 128 to 198 s each on 16 vCPUs (Intel Xeon).", "RPBE single point on a slab in our DFT code, with a search for lower electronic states, 2 runs (150 to 165 atoms): 78 to 129 s each on 16 vCPUs (AMD EPYC).", "rev-vdW-DF2 relaxation of a held top in our DFT code, with the learned potential PET-MAD choosing the steps (165 atoms): 272 s on 16 vCPUs (AMD EPYC).", "rev-vdW-DF2 force constants of an adsorbate by finite differences in our DFT code, 3 runs (165 atoms): 2,114 to 4,848 s each on 16 vCPUs (AMD EPYC, Intel Xeon)."]}